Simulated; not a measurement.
{"formula": "La4Zr3O12", "space_group": "P-1", "property": "Seebeck coefficient against doping and temperature", "of": {"carriers": "holes"}, "method": {"name": "Boltzmann equation at a constant relaxation time, on HSE06's bands with spin–orbit coupling, as our own script fitted them to its levels and r²SCAN's", "program": "The DFT code and BoltzTraP2 26.3.1"}, "notes": ["BoltzTraP2 interpolated the bands from 319 k-points that symmetry leaves distinct, and misses further points near the edges by about 1 meV.", "Each mass is that of one parabolic band with as many holes and the same conductivity or Seebeck coefficient.", "The values without an axis are for grains of all orientations side by side. In so low a symmetry the axes are the conductivity's principal ones, which are found anew at each doping and temperature.", "While one sign of carrier conducts, the coefficient depends on how the relaxation time changes with energy, and not on its length. The second set of values has scattering in proportion to the density of states, which in doped crystals missed measurements by more, nearly always falling short, and sometimes had the wrong sign.", "Doping only moves the Fermi level in the static crystal's bands, which is crude at 10²¹ per cm³. Phonon drag and polarons are left out, and whether the crystal can be so doped or so heated isn't calculated.", "The remaining notes are on the crystal's structure and ground state.", "The gap in r²SCAN is typically 20 to 30% too narrow, by our tests."], "caution": "Some of these results are doubtful; see the notes after them.", "values": {"net_doping_per_cm3": [1e+18, 1e+19, 1e+20, 1e+21], "seebeck_coefficient_microvolt_per_K": {"300 K": [739, 541, 344, 153], "600 K": [808, 609, 411, 215], "900 K": [846, 647, 449, 252]}, "seebeck_coefficient_with_scattering_by_density_of_states_microvolt_per_K": {"300 K": [681, 483, 289, 120], "600 K": [775, 577, 379, 188], "900 K": [819, 621, 423, 227]}, "seebeck_coefficient_by_axis_microvolt_per_K": {"best conducting": {"300 K": [738, 540, 343, 153], "600 K": [808, 610, 412, 216], "900 K": [841, 643, 445, 246]}, "second": {"300 K": [753, 555, 358, 164], "600 K": [808, 610, 412, 213], "900 K": [846, 647, 449, 252]}, "third": {"300 K": [716, 518, 320, 131], "600 K": [803, 605, 407, 215], "900 K": [865, 667, 469, 276]}}, "conductivity_over_relaxation_time_1e18_per_ohm_m_s": {"300 K": [0.0057, 0.057, 0.56, 4.8], "600 K": [0.0039, 0.039, 0.38, 3.6], "900 K": [0.003, 0.03, 0.3, 2.8]}, "conductivity_over_relaxation_time_by_axis_1e18_per_ohm_m_s": {"best conducting": {"300 K": [0.01, 0.1, 1.0, 8.8], "600 K": [0.0071, 0.071, 0.7, 6.5], "900 K": [0.0054, 0.054, 0.54, 5.1]}, "second": {"300 K": [0.0044, 0.044, 0.44, 4.0], "600 K": [0.0032, 0.032, 0.32, 3.0], "900 K": [0.0024, 0.024, 0.24, 2.3]}, "third": {"300 K": [0.0023, 0.023, 0.22, 1.7], "600 K": [0.0014, 0.013, 0.13, 1.2], "900 K": [0.0011, 0.011, 0.11, 1.0]}}, "fermi_level_below_the_valence_band_top_eV": {"300 K": [-0.16, -0.1, -0.04, 0.03], "600 K": [-0.39, -0.27, -0.15, -0.02], "900 K": [-0.63, -0.45, -0.27, -0.08]}, "conductivity_mass_in_electron_masses": {"300 K": [4.9, 5.0, 5.0, 5.8], "600 K": [7.3, 7.3, 7.3, 7.9], "900 K": [9.5, 9.5, 9.5, 10]}, "seebeck_mass_in_electron_masses": {"300 K": [6.7, 6.7, 6.7, 6.3], "600 K": [5.7, 5.7, 5.7, 5.5], "900 K": [5.1, 5.1, 5.1, 4.9]}, "highest_power_factor_over_relaxation_time_1e10_W_per_m_K2_s": {"300 K": 12, "600 K": 16, "900 K": 18}, "doping_at_that_power_factor_per_cm3": {"300 K": 7e+20, "600 K": 1e+21, "900 K": 1e+21}, "seebeck_coefficient_at_that_power_factor_microvolt_per_K": {"300 K": 181, "600 K": 215, "900 K": 252}, "gap_of_these_bands_eV": 5.46}, "structure": {"cell": {"a": 6.545, "b": 6.63, "c": 6.856, "alpha": 99.53, "beta": 97.07, "gamma": 100.71}, "sites": [["La", "2i", 0.2941, 0.1359, 0.6011], ["La", "2i", 0.3801, 0.701, 0.871], ["Zr", "1a", 0, 0, 0], ["Zr", "2i", 0.1546, 0.5958, 0.3372], ["O", "2i", 0.006, 0.3111, 0.1427], ["O", "2i", 0.0803, 0.8875, 0.2807], ["O", "2i", 0.1611, 0.4363, 0.5769], ["O", "2i", 0.3059, 0.0599, 0.9381], ["O", "2i", 0.3943, 0.8055, 0.5568], ["O", "2i", 0.4108, 0.5848, 0.1891]], "relaxed_in": "r²SCAN", "starting_structure": "a guess, made by putting other elements into another crystal's structure, and relaxing or resizing it with learned potentials"}, "ground_state": {"method": "r²SCAN", "program": "dft", "energy_above_hull_meV_per_atom": 41, "magnetic_order": "none"}, "notes_on_the_results": {"notes": ["The bands are r²SCAN's, corrected by a fit to HSE06's own levels at 40 k-points. Near the edges the fit misses a point that is left out of it by about 4 meV, on average.", "The bands have a gap of 5.46 eV, against a gap of 4.37 eV in r²SCAN with spin–orbit coupling. HSE06 places f bands only roughly, so these results would be unreliable if the narrow f bands of La lay near a band edge, which this calculation doesn't tell.", "Within 0.3 eV of their top, the valence bands have maxima at a point near k = (−0.37, 0.25, 0.5) (2 valleys), at the zone-boundary point k = (0.5, −0.5, 0.5) (one valley, 0.08 eV lower), at the zone-boundary point k = (0, 0, 0.5) (one valley, 0.11 eV lower), at the zone-boundary point k = (0.5, 0, −0.5) (one valley, 0.16 eV lower) and further off at other points. Here k is in the reciprocal axes of the conventional cell. Valleys with a barrier of under 15 meV between them count as one.", "The highest power factor is sought among the dopings of 10¹⁷ to 10²¹ per cm³ that give the coefficient the carriers' own sign, and leave the Fermi level within 0.5 eV of the gap. At 600 and 900 K it is still rising at one of those limits.", "The remaining notes are on the crystal's structure and ground state.", "Learned potentials relaxed some other structures of this formula and put them higher, and DFT didn't calculate them, so one may still be lower."], "on_the_method": {"known_error": "In our only tests with gaps over 1 eV in r²SCAN, on three oxides and TiCoSb, whose gaps reach 2.2 eV, it fell short of all 14 measured coefficients, typically by a third."}}, "run_times": {"this_property": ["r²SCAN+SOC single point with band energies, 7 runs (19 atoms, 36 k-points): from 22 s (bands at 10 k-points) to 74 s (bands at 69 k-points) on 16 vCPUs, summing to 5.6 min.", "Gaussian-process model of a hybrid's correction to the bands, 3 runs: 4 to 6 s each on 4 vCPUs (Intel Xeon), summing to 14 s.", "HSE06+SOC single point with band energies, 3 runs (19 atoms, 18 k-points, light settings): from 1.9 min (bands at 9 k-points) to 2.4 min (bands at 12 k-points) on 32 vCPUs (AMD EPYC), summing to 6.2 min.", "BoltzTraP2, band interpolation and Boltzmann transport (19 atoms, 21 bands, 319 irreducible k-points): 6 s on 4 vCPUs (Intel Xeon).", "BoltzTraP2, band interpolation and search for valleys (19 atoms, 21 bands, 319 irreducible k-points): 2 s on 4 vCPUs (Intel Xeon).", "Together these used 4.8 vCPU-hours."]}}